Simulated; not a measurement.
{"formula": "CoO2H", "space_group": "R-3m", "property": "dielectric response", "method": {"name": "r²SCAN+U (U = 2.3 eV on Co) perturbation theory, at 0 K", "program": "dft", "known_error": "In our tests against measurements, in r²SCAN without a U, electronic permittivities over 5, in transition metals' compounds, were typically 16% too high (12 crystals), but no tested crystal was molecular or hydrogen-bonded."}, "notes": ["The indices and the reflectance, at normal incidence, hold well below the gap and above the vibrations, and the polarisability is by Clausius and Mossotti's relation. A single permittivity is a mean over directions, and the single index and the reflectance follow from the mean electronic permittivity. The principal indices are listed lowest first, and the birefringence is their spread.", "Tensors have x along a and y in the plane of a and b, and a Born tensor is that of the atom at its site's listed position, with a row for each direction of the field.", "The listed frequencies are harmonic, at Γ and transverse, with each degenerate set given once, and a negative one is imaginary. Stability away from Γ wasn't calculated.", "The remaining notes are on the crystal's structure and ground state.", "A real form can lie above another if it is made at high pressure or temperature. DFT can also misrank two forms, as r²SCAN puts rutile above anatase, and hcp Co above bcc.", "In a compound of low-spin Fe, Co or Ni without moments, the gap in r²SCAN+U can be too wide as well as too narrow."], "caution": "Some of these results are doubtful; see the notes after them.", "structure": {"cell": {"a": 2.849, "c": 12.951}, "sites": [["Co", "3a", 0, 0, 0], ["O", "6c", 0, 0, 0.4074], ["H", "3b", 0, 0, 0.5]], "relaxed_in": "r²SCAN+U (U = 2.3 eV on Co)", "starting_structure": "a calculated one from the Materials Project"}, "values": {"static_permittivity": null, "electronic_permittivity": 5.36, "ionic_permittivity": null, "refractive_index": 2.32, "principal_refractive_indices": [2.171, 2.385, 2.385], "birefringence": 0.214, "reflectance_below_the_gap": 0.158, "electronic_polarisability_Å3_per_formula_unit": 4.29, "static_permittivity_tensor": null, "electronic_permittivity_tensor": [[5.69, 0, 0], [0, 5.69, 0], [0, 0, 4.71]], "born_charges_e": [{"site": "Co", "mean": 2.21, "tensor": [[2.87, 0, 0], [0, 2.87, 0], [0, 0, 0.89]]}, {"site": "O", "mean": -1.66, "tensor": [[-1.43, 0, 0], [0, -1.43, 0], [0, 0, -2.12]]}, {"site": "H", "mean": 1.12, "tensor": [[0, 0, 0], [0, 0, 0], [0, 0, 3.36]]}], "infrared_active_frequencies_cm-1": [-782, 585, 664, 1354], "permittivity_that_each_adds": null, "other_optical_frequencies_cm-1": [524, 846], "highest_polar_longitudinal_frequency_cm-1": 1856}, "ground_state": {"method": "r²SCAN+U", "program": "dft", "energy_above_hull_meV_per_atom": 8, "magnetic_order": "none"}, "notes_on_the_results": {"notes": ["The static permittivity is too unsure to count as a result. A vibration at Γ is imaginary, at 782i cm⁻¹, so in r²SCAN+U the crystal would distort, unless zero-point motion or heat holds it. The ions' response holds only at a minimum. Moving the atoms along the vibration at 782i cm⁻¹ would lower the space group to R3m. From the electrons and the real vibrations alone, the static permittivity would be 7.51 in the plane of a and b and 4.81 along c, with a mean of 6.61. That leaves out a polar vibration that came out imaginary or at zero, so a real crystal's value may be far higher for a field along that vibration's dipole.", "The lowest optical vibration's kinetic energy is 93% H, and the highest one's 95% H.", "A proton lies in a short hydrogen bond, which harmonic vibrations describe poorly.", "The structure's symmetry forbids piezoelectricity.", "The remaining notes are on the crystal's structure and ground state.", "The crystal lies 8 meV per atom above another structure of this formula, one from our own calculations in space group P2_1/m."]}, "run_times": {"this_property": ["r²SCAN+U DFPT Γ-point phonons, permittivity and Born charges with their ground state (4 atoms, 500 k-points, further k-points of its own for the field's response): 19 s on 4 vCPUs (AMD EPYC)."]}}